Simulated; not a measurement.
{"formula": "ScCu2", "space_group": "I4/mmm", "property": "relaxed structure and ground state", "method": {"name": "vdW-DF-cx", "program": "VASP 6.6.1", "in_general": "The crystal is relaxed with density functional theory in VASP, a plane-wave PAW code, using vdW-DF-cx, a nonlocal van der Waals functional, with spin. DFT starts from a learned potential's guess (PET-MAD or PET-OMat) where that lies near the starting structure, and from the starting structure too where the guess goes far. A few collinear magnetic orders are tried wherever a moment survives, and the relaxation keeps the starting symmetry unless such an order lowers it. All this is at 0 K, for perfectly ordered crystals, without zero-point energy, spin–orbit coupling or a Hubbard U. VASP gives the energies, forces and stresses, and our own optimiser moves the atoms and the cell, with the stress corrected for the finite cutoff."}, "values": {"volume_Å3_per_atom": 14.67, "density_g_per_cm3": 6.49, "formation_energy_eV_per_atom": -0.273, "band_gap_eV": 0.0, "magnetic_order": "none"}, "structure": {"cell": {"a": 3.266, "c": 8.254}, "sites": [["Sc", "2a", 0, 0, 0], ["Cu", "4e", 0, 0, 0.3266]], "relaxed_in": "vdW-DF-cx", "starting_structure": "a calculated one from the Materials Project", "before_relaxation": {"space_group": "I4/mmm", "cell": {"a": 3.276, "c": 8.326}, "sites": [["Sc", "2a", 0, 0, 0], ["Cu", "4e", 0, 0, 0.3262]]}}, "notes_on_the_results": {"notes": ["Relaxed ScCu₂: space group I4/mmm, 3 atoms in the primitive cell, 14.67 Å³ per atom, 6.49 g/cm³", "Neighbours: Sc has 10 Cu (2 at 2.70 and 8 at 2.72 Å) and 4 Sc at 3.27 Å. Cu has 5 Cu (4 at 2.63 and 1 at 2.86 Å) and 5 Sc (1 at 2.70 and 4 at 2.72 Å).", "Formation energy: −0.273 eV per atom, from hcp Sc (space group P6_3/mmc) and fcc Cu (space group Fm-3m).", "Magnetism: no moments. No lower state came from starting with parallel spins.", "Band gap (vdW-DF-cx): none, so it is a metal. The density of states at the Fermi level, averaged over about 0.1 eV, is 0.39 per eV per atom."]}, "run_times": {"this_calculation": ["VASP, vdW-DF-cx single point, 3 runs (3 atoms, light settings): from 21 s (128 k-points, spin-polarised) to 39 s (512 k-points, spin-polarised) on 16 vCPUs, summing to 82 s.", "The learned potential PET-OMat, finite-difference Hessian to precondition DFT's relaxation, 2 runs (3 atoms): 8 to 10 s each on 4 vCPUs (Intel Xeon).", "VASP, vdW-DF-cx relaxation, 2 runs (3 atoms, 3 steps): 79 s (512 k-points) and 2.5 min (3,087 k-points) on 16 vCPUs (Intel Xeon).", "VASP, vdW-DF-cx single point with band energies (3 atoms, 972 k-points, bands at 210 k-points): 42 s on 16 vCPUs (Intel Xeon).", "Together these used 95 vCPU-minutes."]}}